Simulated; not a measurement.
{"formula": "Ga2Hf5N3", "space_group": "R-3m", "property": "shifts of the vibrations at Γ with pressure", "method": {"name": "harmonic modes at Γ, from force constants by perturbation theory in r²SCAN, in cells with 2% less and more volume, with the shape and atoms relaxed", "program": "The DFT code, with our own scripts for the modes and their slopes", "known_error": "In our only test on a metal, Sb, the slope was nearly twice the measured one, while in 14 insulators without moments, half of 62 measured slopes, all under 10 cm⁻¹ per GPa, were met within 0.4."}, "notes": ["A Grüneisen parameter is −d ln ν/d ln V, and a slope is that times the frequency over the bulk modulus, both at zero pressure and 0 K.", "In our tests, two codes' Grüneisen parameters differed by up to 0.15 for lines above 170 cm⁻¹, and mostly by up to 0.4 for those from 90 to 150, and none under 90 was compared. For a line near 90 cm⁻¹ that pressure softens fast, they were −5.9 and −4.4.", "In our tests on 20 non-magnetic metals in r²SCAN, 1.5 times the k-points along each axis changed the highest line's Grüneisen parameter by 3% or less in 18, and by 10 and 14% in the other two.", "The k-points can move a metal's low modes far: in our tests a denser mesh raised one by half in one metal, and made a large imaginary one real in another.", "The values leave out spin–orbit coupling."], "caution": "Some of these results are doubtful; see the notes after them.", "values": {"highest_mode_slope_cm-1_per_GPa": 4.0, "highest_mode_gruneisen_parameter": 1.36, "least_gruneisen_parameter_of_modes_from_50_cm-1": 1.36, "modes": [{"frequency_cm-1": 52, "symmetry": "Eu", "allowed_in": "infrared", "gruneisen_parameter": 1.9, "slope_cm-1_per_GPa": 0.5, "kinetic_energy_and_motion": "Hf 95%"}, {"frequency_cm-1": 74, "symmetry": "Eg", "allowed_in": "Raman", "gruneisen_parameter": 1.7, "slope_cm-1_per_GPa": 0.7, "kinetic_energy_and_motion": "Hf 69%, Ga 31%"}, {"frequency_cm-1": 80, "symmetry": "A2u", "allowed_in": "infrared", "gruneisen_parameter": 2.1, "slope_cm-1_per_GPa": 0.9, "kinetic_energy_and_motion": "Hf 95%"}, {"frequency_cm-1": 103, "symmetry": "Eg", "allowed_in": "Raman", "gruneisen_parameter": 1.9, "slope_cm-1_per_GPa": 1.1, "kinetic_energy_and_motion": "Hf 70%, Ga 29%"}, {"frequency_cm-1": 105, "symmetry": "Eu", "allowed_in": "infrared", "gruneisen_parameter": 2.2, "slope_cm-1_per_GPa": 1.2, "kinetic_energy_and_motion": "Ga 50%, Hf 49%"}, {"frequency_cm-1": 114, "symmetry": "Eu", "allowed_in": "infrared", "gruneisen_parameter": 2.3, "slope_cm-1_per_GPa": 1.4, "kinetic_energy_and_motion": "Hf 64%, Ga 36%"}, {"frequency_cm-1": 115, "symmetry": "A1g", "allowed_in": "Raman", "gruneisen_parameter": 1.5, "slope_cm-1_per_GPa": 0.9, "kinetic_energy_and_motion": "Hf 75%, Ga 24%"}, {"frequency_cm-1": 117, "symmetry": "Eg", "allowed_in": "Raman", "gruneisen_parameter": 2.3, "slope_cm-1_per_GPa": 1.5, "kinetic_energy_and_motion": "Hf 60%, Ga 40%"}, {"frequency_cm-1": 173, "symmetry": "A2u", "allowed_in": "infrared", "gruneisen_parameter": 1.39, "slope_cm-1_per_GPa": 1.3, "kinetic_energy_and_motion": "Hf 91%"}, {"frequency_cm-1": 175, "symmetry": "A1g", "allowed_in": "Raman", "gruneisen_parameter": 1.42, "slope_cm-1_per_GPa": 1.3, "kinetic_energy_and_motion": "Hf 92%"}, {"frequency_cm-1": 234, "symmetry": "A2u", "allowed_in": "infrared", "gruneisen_parameter": 2.17, "slope_cm-1_per_GPa": 2.7, "kinetic_energy_and_motion": "Ga 78%, Hf 21%"}, {"frequency_cm-1": 239, "symmetry": "A1g", "allowed_in": "Raman", "gruneisen_parameter": 2.14, "slope_cm-1_per_GPa": 2.8, "kinetic_energy_and_motion": "Ga 68%, Hf 32%"}, {"frequency_cm-1": 472, "symmetry": "A2u", "allowed_in": "infrared", "gruneisen_parameter": 1.77, "slope_cm-1_per_GPa": 4.5, "kinetic_energy_and_motion": "N 96%; stretches Hf–N"}, {"frequency_cm-1": 483, "symmetry": "Eu", "allowed_in": "infrared", "gruneisen_parameter": 1.65, "slope_cm-1_per_GPa": 4.3, "kinetic_energy_and_motion": "N 95%; stretches Hf–N"}, {"frequency_cm-1": 504, "symmetry": "A2u", "allowed_in": "infrared", "gruneisen_parameter": 1.61, "slope_cm-1_per_GPa": 4.4, "kinetic_energy_and_motion": "N 94%; stretches Hf–N"}, {"frequency_cm-1": 516, "symmetry": "A1g", "allowed_in": "Raman", "gruneisen_parameter": 1.4, "slope_cm-1_per_GPa": 3.9, "kinetic_energy_and_motion": "N 99%; stretches Hf–N"}, {"frequency_cm-1": 524, "symmetry": "Eg", "allowed_in": "Raman", "gruneisen_parameter": 1.41, "slope_cm-1_per_GPa": 4.0, "kinetic_energy_and_motion": "N 99%; stretches Hf–N"}, {"frequency_cm-1": 540, "symmetry": "Eu", "allowed_in": "infrared", "gruneisen_parameter": 1.36, "slope_cm-1_per_GPa": 4.0, "kinetic_energy_and_motion": "N 97%; stretches Hf–N"}], "bulk_modulus_GPa": 186, "percent_change_of_axes_for_1_percent_of_volume": {"a": 0.32, "c": 0.37}}, "structure": {"cell": {"a": 3.19, "c": 49.683}, "sites": [["Ga", "6c", 0, 0, 0.0967], ["Hf", "3a", 0, 0, 0], ["Hf", "6c", 0, 0, 0.1922], ["Hf", "6c", 0, 0, 0.2806], ["N", "3b", 0, 0, 0.5], ["N", "6c", 0, 0, 0.3591]], "relaxed_in": "r²SCAN", "starting_structure": "a calculated one, made by putting other elements into a structure from the Materials Project or the Crystallography Open Database and relaxing it with the learned potential PET-OMat"}, "ground_state": {"method": "r²SCAN", "program": "dft", "energy_above_hull_meV_per_atom": 49, "magnetic_order": "none"}, "notes_on_the_results": {"notes": ["If it's really a metal, free electrons largely hide the infrared lines.", "A separate calculation of its harmonic spectrum, by frozen waves, found no imaginary mode at its own wavevectors."]}, "run_times": {"this_property": ["r²SCAN relaxation in a fixed cell, 7 runs (10 atoms, 625 k-points): from 6 s to 23 s (both of those: 3 steps) on 16 vCPUs, summing to 88 s.", "r²SCAN DFPT Γ-point phonons with their ground state, 3 runs (10 atoms, 625 k-points): 36 to 93 min each on 16 vCPUs, summing to 2.8 h.", "Together these used 45 vCPU-hours."]}}